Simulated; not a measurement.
{"formula": "SmFe3(BO3)4", "space_group": "R32", "property": "relaxed structure and formation energy", "method": {"name": "r²SCAN+U (U = 2.5 eV on Fe)", "program": "our DFT code", "known_error": "On oxides and halides with a U in our tests, it missed measured formation enthalpies by 0.03 eV per atom and volumes by 1% on average. Its competing phases and elements may have used any of our builds. Put on one zero, their energies agreed within 0.13 meV per atom in nine of ten, but about one magnetic run in fifty ended in another state."}, "notes": ["A learned potential took the relaxation's first steps, and DFT finished it. No distortion of lower symmetry was looked for, except any that an order of spins or orbitals brings, so the crystal may be unstable against one.", "The hull is built from a list of measured and predicted phases of these elements, in the same method. Most of those were relaxed by a learned potential and then loosely by DFT, which in a few left the potential's cell as it was.", "The energies of the metals with a U, and of O₂, F₂ and Cl₂, each have a shift that is fitted to measured formation enthalpies.", "A label such as B1 counts that element's sites, in the structure's order.", "Sm is calculated as trivalent, with its 4f electrons held in the core, so their moment and levels are left out. Its PAW file is pslibrary's, regenerated with an added f projector that was set by agreement with VASP.", "Holding 4f in the core leaves false steps in formation energy from one lanthanide to the next. In our tests against measurement, and relative to La₂O₃, the sesquioxides in plain r²SCAN are bound too weakly by 0.4 eV for each Pr, 0.25 for Nd and 0.1 for Sm, and too strongly by up to 0.1 for Tb to Er and 0.2 for Tm. Gd's and Lu's, with 4f in the valence, are 0.15 and 0.2 too weak on that scale. The steps are smaller in alloys. The energy above the hull mostly cancels these steps. A frozen 4f shell overstates the lanthanides' contraction. In our r²SCAN tests against measured cells, insulators' volumes were typically 2% too large with Pr or Nd and 1 to 2% too small with Dy to Tm, against 0.5% too large with Y, La or Lu. Sm's empty 4f level may really lie below the conduction band, and narrow the gap.", "Its gap is called direct or indirect in the zone of the magnetic cell, which is twice as large as the crystal's primitive cell and folds its bands.", "In our tests on oxides, the gap in r²SCAN with a U missed measured ones by 0.5 eV on average, and was about as often too wide as too narrow.", "r²SCAN+U can choose the wrong magnetic order, or give one to a crystal that really has none."], "caution": "Some of these results are doubtful; see the notes after them.", "structure": {"cell": {"a": 9.59, "c": 7.614}, "sites": [["Sm", "3a", 0, 0, 0], ["Fe", "9d", 0.4509, 0, 0], ["B", "3b", 0, 0, 0.5], ["B", "9e", 0.5517, 0, 0.5], ["O", "9e", 0.1437, 0, 0.5], ["O", "9e", 0.4083, 0, 0.5], ["O", "18f", 0.0241, 0.8119, 0.1835]], "relaxed_in": "r²SCAN+U (U = 2.5 eV on Fe)", "before_relaxation": {"source": "a measured one from the Crystallography Open Database", "space_group": "R32", "cell": {"a": 9.566, "c": 7.591}, "sites": [["Sm", "3a", 0, 0, 0], ["Fe", "9d", 0.4497, 0, 0], ["B", "3b", 0, 0, 0.5], ["B", "9e", 0.5531, 0, 0.5], ["O", "9e", 0.1442, 0, 0.5], ["O", "9e", 0.4094, 0, 0.5], ["O", "18f", 0.0258, 0.8123, 0.1836]]}}, "values": {"formation_energy_eV_per_atom": -2.496, "energy_above_hull_meV_per_atom": 16, "band_gap_eV": 2.67, "gap_is_direct": false, "least_direct_gap_eV": 2.68, "density_g_per_cm3": 4.54, "volume_Å3_per_atom": 10.11, "magnetic_order_without_4f_moments": "antiferromagnetic", "kind_of_order_is_decided_in_this_method": true, "net_moment_without_4f_moments_μB_per_formula_unit": 0.0, "dimensions_of_bonding": 3, "is_polar": false, "nearest_neighbours_Å": {"B–O": 1.37, "Fe–O": 1.97, "Sm–O": 2.38}, "neighbours": {"Sm": "6 O at 2.38 Å [distorted SmO₆ trigonal prism; 6 more O at 3.17 Å]", "Fe": "6 O (2 at 1.97, 2 at 2.03 and 2 at 2.05 Å) [FeO₆ octahedron, angles 77 to 101°]", "B1 and B2": "3 O at 1.37 to 1.38 Å", "O1 and O2": "1 B at 1.38 Å and 2 Fe at 2.03 to 2.05 Å", "O3": "1 B at 1.37 Å, 1 Fe at 1.97 Å (B–O–Fe 132°) and 1 Sm at 2.38 Å"}, "shortest_distances_of_other_pairs_Å": {"Fe–Fe": 3.2, "Sm–Fe": 3.79}, "lowest_mixture_of_other_formulas": [{"formula": "SmB3O6", "space_group": "Pnma", "share_of_atoms": 0.5, "formation_energy_eV_per_atom": -3.075, "structure_is_from": "the Materials Project"}, {"formula": "Fe2O3", "space_group": "R-3c", "share_of_atoms": 0.25, "formation_energy_eV_per_atom": -1.703, "structure_is_from": "the Materials Project"}, {"formula": "FeBO3", "space_group": "R-3c", "share_of_atoms": 0.25, "formation_energy_eV_per_atom": -2.195, "structure_is_from": "the Materials Project"}], "energy_above_that_mixture_meV_per_atom": 16}, "measured": ["Measured at 293 K: a = 9.566 Å and c = 7.591 Å (Smirnova et al., Acta Crystallographica B, 2022; COD 2108993). The relaxed volume is 0.8% larger. In the measured cell, the relaxed fractional coordinates put every atom within 0.02 Å of its measured place.", "Measured: volume 10.03 Å³/atom (293 K, diffraction)."], "notes_on_the_results": {"notes": ["Through its 6 O, Sm shares corners with 6 Fe and 6 B. Through its 6 O, Fe shares edges with 2 Fe, and corners with 2 Sm and 6 B. Through its 3 O, B1 shares corners with 6 Fe. Through its 3 O, B2 shares corners with 2 Sm and 4 Fe.", "The formation energy is relative to rhombohedral Sm, Fe's fitted energy, α-rhombohedral B and O₂'s fitted energy.", "The SmB₃O₆ in the mixture lies 16 meV per atom below a measured form, which is in space group C2/c (COD 1510947).", "Learned potentials relaxed some other structures of this formula and put them higher, and DFT didn't calculate them, so one may still be lower.", "The relaxed crystal is itself among the listed phases, one from Alexandria, and the Materials Project or the COD lists a sample in its space group.", "Occupations of the d shells' natural orbitals, out of 1 for each spin, with U = 2.5 eV on Fe: Fe, majority 1.00 × 3, 0.99 × 2 and minority 0.24 × 2, 0.08 × 2, 0.06."]}, "run_times": {"relaxation_and_ground_state": ["The learned potential PET-OMat, first guess at the structure, which DFT may not use (20 atoms): 10 s on 4 vCPUs (AMD EPYC).", "Our DFT code, r²SCAN+U single point, 7 runs: from 15 s (20 atoms, 54 k-points, light settings) to 32 s (40 atoms, 3×3×3 k-mesh, spin-polarised, light settings) on 4 vCPUs (AMD EPYC), summing to 2.4 min.", "Our DFT code, r²SCAN+U single point, 7 runs (spin-polarised): from 13 s (20 atoms, 6×6×6 k-mesh) to 23 s (40 atoms, 32 k-points, light settings) on 16 vCPUs (AMD EPYC), summing to 2.1 min.", "Our DFT code, r²SCAN+U relaxation, 2 runs (spin-polarised): 19 s (20 atoms, 54 k-points, 6 steps) and 20 s (40 atoms, 3×3×3 k-mesh, 5 steps) on 16 vCPUs (AMD EPYC).", "Our DFT code, r²SCAN+U single point with band energies, 2 runs (40 atoms, 108 k-points, spin-polarised): 45 s (bands at 28 k-points) and 56 s (bands at 43 k-points) on 16 vCPUs (AMD EPYC).", "Together these used 82 vCPU-minutes."]}}